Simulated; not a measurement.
{"formula": "Y3Bi5O12", "space_group": "I-43m", "property": "second-order optical susceptibility", "method": {"name": "r²SCAN perturbation theory to third order, for the electrons at low frequency with the ions held", "program": "The DFT code, with our own scripts for the figures over directions", "known_error": "In our tests on 17 crystals with gaps over 1.5 eV in r²SCAN, a main entry was typically 15% from the one measured with infrared light and at worst 3 times it, in NaNO₂, and small entries were far rougher."}, "notes": ["The response has local fields but no excitons, and keeps r²SCAN's own gap, which is about 3.3 eV on its k-mesh, though a mesh can miss the band edges.", "d is half of χ⁽²⁾, in Voigt's notation with x, y and z along a, b and c. Symmetry, and Kleinman's at low frequency, gives the entries that aren't listed, and all change sign in the inverted crystal.", "A powder's d is Kurtz and Perry's root mean square over orientations, which ignores phase matching. The largest d is a size, without its sign.", "A direction in square brackets is a lattice vector's.", "The tests that give the known error had no compound of Bi.", "The values leave out spin–orbit coupling.", "The remaining notes are on the crystal's structure and ground state.", "With spin–orbit coupling a gap in r²SCAN is usually too narrow, so it needn't be nearer the real one than the gap without."], "caution": "The crystal's structure or ground state is in some doubt; see the notes after the results.", "structure": {"cell": {"a": 10.988}, "sites": [["Y", "12d", 0.25, 0.5, 0], ["Bi", "8c", 0.2387, 0.2387, 0.2387], ["Bi", "12e", 0.282, 0, 0], ["O", "24g", 0.1052, 0.1052, 0.3976], ["O", "24g", 0.1379, 0.1379, 0.6541]], "relaxed_in": "r²SCAN", "starting_structure": "a guess, made by putting other elements into another crystal's structure, and relaxing or resizing it with learned potentials"}, "values": {"powder_d_pm_per_V": 3.23, "largest_d_with_pump_and_harmonic_polarised_alike_pm_per_V": 4.41, "light_polarised_for_that_d": "along [111]", "d_pm_per_V": {"d14": 3.82}, "refractive_index": 2.205, "miller_ratio_pm_per_V": 0.056}, "ground_state": {"method": "r²SCAN", "program": "dft", "energy_above_hull_meV_per_atom": 0, "magnetic_order": "none"}, "notes_on_the_results": {"notes": ["Miller's ratio is the powder's d over the cube of the mean linear susceptibility. The run bounds its own numerical error at 0.02 pm/V in an entry of d.", "The remaining notes are on the crystal's structure and ground state.", "The ground state's band edges weren't searched for again with spin–orbit coupling, so its gap with that may be too wide.", "Without spin–orbit coupling, a wide gap in r²SCAN of an oxide of Bi is typically within about 10% of the measured edge of absorption."]}, "run_times": {"this_property": ["r²SCAN DFPT Raman tensors and χ⁽²⁾ with their ground state (40 atoms, 2×2×2 k-mesh, further k-points of its own for the field's response): 2.2 min on 16 vCPUs (AMD EPYC)."]}}